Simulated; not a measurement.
{"formula": "Sc5Sb4Te", "space_group": "I4/m", "property": "Mössbauer parameters", "of": {"nucleus": "121Sb"}, "method": {"name": "r²SCAN+rVV10", "program": "our DFT code", "known_error": "In our tests its isomer shifts missed 16 measured ones by 0.5 mm/s on average, and its quadrupole couplings missed 83 measured ones of various elements, three of them Sb's, by 10% in the median."}, "notes": ["The parameters are for atoms at rest. Velocities are for the γ ray of 37.13 keV. The coupling is eQVzz, for the ground level's tabulated quadrupole moment Q of −543 mb (Stone, IAEA, INDC(NDS)-0833, 2021).", "The isomer shift is against InSb, from the density at the nucleus by a straight line that is fitted to the measured shifts of 16 sites. In our tests that line put InSb itself at +0.47 mm/s, and not at zero. How well it ranks similar crystals hasn't been tested.", "Spin–orbit coupling is left out, which can move the gradients at and beside Sb and Te. In our tests it moved some heavy elements' by next to nothing, and Bi's in Bi₂Se₃ by over half."], "values": {"sites": {"Sb": {"isomer_shift_mm_per_s": 1.44, "quadrupole_coupling_mm_per_s": 0.59, "Vzz_1e21_V_per_m2": -1.35, "asymmetry": 0.08, "Vzz_axis": "at right angles to c (towards a neighbouring Sc)"}}}, "structure": {"cell": {"a": 9.265, "c": 5.855}, "sites": [["Sc", "2a", 0, 0, 0], ["Sc", "8h", 0.194, 0.3985, 0], ["Sb", "8h", 0.1018, 0.7014, 0], ["Te", "2b", 0, 0, 0.5]], "relaxed_in": "r²SCAN+rVV10", "starting_structure": "a guess, made by putting other elements into another crystal's structure, and relaxing or resizing it with learned potentials"}, "ground_state": {"method": "r²SCAN+rVV10", "program": "our DFT code", "energy_above_hull_meV_per_atom": 2, "magnetic_order": "none"}, "notes_on_the_results": {"notes": ["By Löwdin's projections, Sb's valence shell holds 1.60 s and 4.11 p electrons, of which the p orbital along the axis of Vzz holds 1.37 electrons, and the two across it 1.37 each on average. These counts move charge from anions to cations, so they compare only between sites with like neighbours, and to about 0.03 electron. In our tests an imbalance of under 0.2 electron followed the gradient poorly. In a few test crystals an s electron was worth about −19 mm/s of shift, and a p electron +1.", "The remaining notes are on the crystal's structure and ground state.", "An estimate puts this formula's other structure higher. It rests on a stored DFT result in VASP's r²SCAN, shifted by a fit to the scale of our DFT code's r²SCAN+rVV10. Only the shift depends on a structure that a learned potential relaxed."]}, "run_times": {"this_property": ["Our DFT code, r²SCAN+rVV10 single point with electric field gradients, 2 runs (10 atoms): 11 s (768 k-points) and 22 s (2,048 k-points) on 16 vCPUs (AMD EPYC).", "Our DFT code, r²SCAN+rVV10 single point (10 atoms, 360 k-points): 17 s on 16 vCPUs (Intel Xeon).", "Together these used 13 vCPU-minutes."]}}